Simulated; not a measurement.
{"formula": "InHf4N3", "space_group": "P6_3/mmc", "property": "plasma frequency and Fermi velocity", "method": {"name": "r²SCAN", "program": "The DFT code and BoltzTraP2 26.3.1", "known_error": "In our tests on 28 metals, its plasma frequencies missed the measured ones by 13% in the median and were mostly too high, most of all in the magnets Fe and FeSn, at 1.7 and 2.6 times the measured."}, "notes": ["BoltzTraP2 interpolated the bands from 1500 irreducible k-points. The sums over the Fermi surface are at 300 K, without spin–orbit coupling. The plasma frequency is Drude's, unscreened. All electrons are taken to have one mean free path λ, which isn't calculated. Correlations that make electrons heavier are left out."], "structure": {"cell": {"a": 3.207, "c": 25.392}, "sites": [["In", "2c", "1/3", "2/3", 0.25], ["Hf", "4e", 0, 0, 0.153], ["Hf", "4f", "1/3", "2/3", 0.0534], ["N", "2a", 0, 0, 0], ["N", "4f", "1/3", "2/3", 0.6019]], "relaxed_in": "r²SCAN", "starting_structure": "a calculated one, made by putting other elements into a structure from the Materials Project or the Crystallography Open Database and relaxing it with the learned potential PET-OMat"}, "values": {"plasma_frequency_eV": 2.87, "rms_fermi_velocity_1e5_m_per_s": 4.44, "resistivity_times_mean_free_path_1e-16_ohm_m2": 28.3, "lowest_plasma_frequency_eV": 2.86, "highest_plasma_frequency_eV": 2.87, "resistivity_times_mean_free_path_along_best_axis_1e-16_ohm_m2": 28.0, "resistivity_times_mean_free_path_along_worst_axis_1e-16_ohm_m2": 28.9}, "ground_state": {"method": "r²SCAN", "program": "dft", "energy_above_hull_meV_per_atom": 6, "magnetic_order": "none"}, "notes_on_the_results": {"notes": ["The plasma frequency is 2.87 eV in the ab plane and 2.86 along c, with a root mean square of 2.87. On their own k-mesh, these sums have 0.23 states per eV and atom at the Fermi level.", "The resistivity times λ is 28.0 × 10⁻¹⁶ Ω m² in the ab plane and 28.9 along c, with a harmonic mean of 28.3."]}, "run_times": {"this_property": ["r²SCAN single point with band energies, 10 runs (16 atoms, 288 k-points): from 13 s (bands at 88 k-points) to 64 s (bands at 616 k-points) on 16 vCPUs (AMD EPYC), summing to 6.0 min.", "BoltzTraP2, band interpolation and Boltzmann transport, 5 runs (16 atoms, 9 bands): from 4 s (54 irreducible k-points) to 27 s (1,500 irreducible k-points) on 4 vCPUs (AMD EPYC), summing to 52 s.", "Together these used 99 vCPU-minutes."]}}